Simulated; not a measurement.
{"formula": "Cs2LiLaF6", "space_group": "Fm-3m", "property": "spin–orbit splittings at the band edges", "method": {"name": "r²SCAN with spin–orbit coupling", "program": "dft", "known_error": "In our tests on 11 semiconductors with no atom heavier than tellurium, r²SCAN's split-off energies were typically 5% under the measured ones (in Carrier and Wei, arXiv:cond-mat/0403409), while its gaps are usually too narrow, and its spin splittings have had only one test against measurement (Sakano et al., arXiv:1205.3005)."}, "notes": ["The bands, and so the gap, were made self-consistent with spin–orbit coupling, with no atom moved.", "The crystal has an inversion, which with time reversal keeps every level twofold, so no band's spins are split.", "The remaining notes are on the crystal's structure and ground state.", "The gap of a halide in r²SCAN is typically 25 to 35% too narrow, by our tests."], "structure": {"cell": {"a": 8.976}, "sites": [["Cs", "8c", 0.25, 0.25, 0.25], ["Li", "4a", 0, 0, 0], ["La", "4b", 0.5, 0.5, 0.5], ["F", "24e", 0.2405, 0, 0]], "relaxed_in": "r²SCAN", "starting_structure": "a calculated one from the Alexandria database"}, "values": {"r²SCAN_gap_without_the_coupling_eV": 7.4, "r²SCAN_gap_with_the_coupling_eV": 7.34, "valence_top_at": "L", "conduction_bottom_at": "L", "valence_spin_splitting_meV": 0, "valence_spin_splitting_coefficient_α_eV_Å": 0, "conduction_spin_splitting_meV": 0, "conduction_spin_splitting_coefficient_α_eV_Å": 0}, "ground_state": {"method": "r²SCAN", "program": "dft", "energy_above_hull_meV_per_atom": 66, "magnetic_order": "none"}, "notes_on_the_results": {"notes": ["Without the coupling, neither edge is a threefold level that lies clear of the other bands, so no split-off energy is given."]}, "run_times": {"this_property": ["r²SCAN+SOC single point with band energies (10 atoms, 4×4×4 k-mesh, with a search for the band edges over many further k-points): 5 s on 16 vCPUs (Intel Xeon)."]}}